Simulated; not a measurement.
{"title": "First ligand exchange, on chlorinated α-Al₂O₃(0001), with 5.1 terminal Cl and 5.1 bridging OH per nm²: Si₂Cl₆ binds at O–H and loses Cl as HCl", "sort": "first ligand exchange", "process": "Steps of this sort occur in a precursor's half-cycle of atomic layer deposition. These molecules and this surface are one of many combinations that were calculated for comparison, and need not be a working process.", "equation": "O–H* + Si₂Cl₆ → O–Si(SiCl₃)Cl₂* + HCl", "notation": "A star marks what is bound to the surface. SiCl₃ is trichlorosilyl.", "surface": "chlorinated α-Al₂O₃(0001), with 5.1 terminal Cl and 5.1 bridging OH per nm²", "molecules": ["Si₂Cl₆, hexachlorodisilane (HCDS)", "HCl, hydrogen chloride"], "series": [{"series": "on several surfaces: Si₂Cl₆ binds at X–H and loses Cl as HCl", "what_changes": "the surface", "here": "chlorinated α-Al₂O₃(0001), with 5.1 terminal Cl and 5.1 bridging OH per nm²"}, {"series": "on chlorinated α-Al₂O₃(0001), with 5.1 terminal Cl and 5.1 bridging OH per nm²: a precursor of Si binds at O–H and loses Cl as HCl", "what_changes": "the rest of the precursor", "here": "Si₂Cl₆"}], "method": {"slab": "The slab was cut from the bulk crystal, with 4 Al–O₃–Al layers, of which the lowest is held. One HCl was split at each outer Al. Its back has the same ending, which is held too. The cell has r²SCAN+rVV10's own lattice constants. For this record DFT relaxed all but the 49 held atoms of the slab's 168 (Al₅₆H₁₄O₈₄Cl₁₄), in a periodic cell of 12.58 by 12.58 Å at 120° (1.37 nm²) that is 32.5 Å high. Any DFT that went into making the slab beforehand, as for its lattice constants, was done in our DFT code, another plane-wave PAW code.", "dft": "Plane-wave PAW DFT in VASP 6.6.1, with a cutoff of 500 eV, the Γ point alone, Gaussian smearing of 0.01 eV and a dipole correction. Each gas is one molecule in a box, at the same cutoff. The PAW datasets are VASP's Al, Cl_h, H_GW, O_GW_new and Si, whose projectors are applied in real space on slabs. Structures were converged on r²SCAN+rVV10's own forces, to 0.03 eV/Å unless a doubt says otherwise, by our optimiser, in which a learned potential only chooses the next point. Each energy is then a single point from a fresh start, with its total moment held at a whole number. Where a closed shell on a slab had orbitals that polarise easily, or a narrow gap, a start with opposed moments was tried too, and a triplet if that won, if the gap was narrow or, in r²SCAN+rVV10, if one atom had filled and empty levels close together. A molecule with a small gap was tried at other total moments. Other methods began from r²SCAN+rVV10's moments, and on a slab kept an open shell's total. The lowest state is given, and that search can miss a lower one. The values in HSE06-D3(BJ), rev-vdW-DF2 and RPBE are such single points on r²SCAN+rVV10's structures, and not those methods' own minima or saddles. RPBE has no dispersion term, so can put a state that dispersion binds, as it does a large adsorbed molecule, far too high. Short launches in RPBE start each run, seed its spins, and print the charges of r²SCAN+rVV10's orbitals, which they then hold still. Their energies and forces, of which VASP can warn, aren't used.", "search": "Paths were searched with the potential PET-MAD (PET-MAD-S 1.6, learned from r²SCAN without spin), with D3(BJ) added. From 6 choices of reacting atoms it relaxed 197 poses with the bonds half made, tried to climb from 9 of them to saddles, and drove the bonds from 20 other starts, and found 10 paths, repeats included. The choices were of these sorts: at an OH bonded to three Al, with that group's own hydrogen; at an O atom bonded to three Al, with the proton of a neighbour, an OH bonded to three Al. A second learned potential made 120 further searches for saddles and relaxed 200 poses of the adsorbed gas. 3 of the lowest paths were then tried in DFT. The record gives one that runs downhill from the gas if there is one, and otherwise the lowest, preferring those without side reactions. Each saddle has a negative curvature in DFT, and was followed down on both sides. A lower path, or another reaction altogether, may exist. Any barrier between the gas and the path's start wasn't searched for in DFT.", "zero_point_terms": "They are harmonic, from the vibrations of 13 atoms at and around the reacting bonds, with all the others held. Each is for r²SCAN+rVV10's own states, and needn't suit a method whose value is between others. DFT's are from central differences of 0.03 Å, which soften the turning of an X–H, so that a free H₂'s or HF's reads up to about 200i cm⁻¹. "}, "known_errors": ["This sort of step missed our check against measurements. Against 4 measured apparent activation energies, of silanes with silica's OH and of water with Al–CH₃, with zero-point terms added, r²SCAN+rVV10 was off by 0.27 eV on average (31% of their mean size), and too low in 2. On the same structures the error was 0.26 eV (30%) in HSE06-D3(BJ), 0.28 eV (33%) in rev-vdW-DF2, 0.48 eV (56%) in RPBE. Of 5 differences over 0.3 eV between those cases, r²SCAN+rVV10 had the right sign in 3, and was off by 0.45 eV (55%) on average. One reference was measured in supercritical CO₂, and one is our slope through two measured rates. No barrier of a metal precursor, or on a nitride, was checked. As a rough test of energies, one molecule's ligand exchanges in r²SCAN+rVV10 released this share of a whole cycle's measured heat, which includes the film's condensation: 72% for Al₂O₃. These checks, and any counts of repeated searches, are from calculations in our DFT code, another code. On our DFT code's structures for 81 cases, VASP's barriers and energies differed from that code's by a mean 0.016 eV in r²SCAN+rVV10 (1.4% of their mean size), by 0.009 eV or less in HSE06-D3(BJ) and RPBE (under 1%), and by 0.031 eV in rev-vdW-DF2 (3%). In the 38 quickest of 64 cases that were repeated whole, r²SCAN+rVV10's values differed by a median 0.013 eV (1%). But three of those searches ended with another path or site, and had values up to fourfold, or 1.5 eV, apart.", "In 97 random steps of this kind, searched with one potential, a second search with twice the tries found a path more than 0.1 eV lower, or one with no barrier, in 16, where barriers averaged 0.9 eV. Three slower ones hadn't ended, and neither search can find a mechanism that wasn't among its routes.", "In our DFT code, a finer k-mesh moved barriers and reaction energies by under 0.01 eV on average (under 1%), and by 0.17 eV at most.", "Energies are electronic ones, extrapolated to no smearing, with no zero-point, thermal or entropy terms and no spin–orbit coupling. They hold for this slab and coverage, and the slab's size wasn't varied for this case."], "reacting_bonds": {"site_and_mechanism": "at an OH bonded to three Al, with that group's own hydrogen", "bonds_to_form": ["H157–Cl174", "Si169–O145"], "bonds_to_break": ["O145–H157", "Si169–Cl174"]}, "outcome": "Three saddles were found on the path.", "values": [{"quantity": "barrier", "definition": "The energy of saddle 2 less that of the path's start. It's the path's largest rise from a minimum to a later saddle. In HSE06-D3(BJ), another of the path's saddles or minima gives a larger value, which is the one given.", "eV": {"r²SCAN+rVV10": 3.01, "HSE06-D3(BJ)": 2.94, "rev-vdW-DF2": 2.78, "RPBE": 4.15}, "agreement": "The slab's 3 methods with dispersion span 0.23 eV, or 8% of r²SCAN+rVV10's value.", "zero_point_term_to_add_eV": {"r²SCAN+rVV10": -0.04}}, {"quantity": "saddle's energy from the gas", "definition": "The energy of saddle 2 less that of the reactants apart. It's negative where the saddle lies below the gas's level. In HSE06-D3(BJ), another of the path's saddles or minima gives a larger value, which is the one given.", "eV": {"r²SCAN+rVV10": 2.7, "HSE06-D3(BJ)": 2.51, "rev-vdW-DF2": 2.5, "RPBE": 4.45}, "agreement": "The slab's 3 methods with dispersion agree on the sign, and span 0.20 eV, or 7% of r²SCAN+rVV10's value. RPBE, without dispersion, has the same sign as r²SCAN+rVV10.", "zero_point_term_to_add_eV": {"r²SCAN+rVV10": -0.03}}, {"quantity": "reverse barrier", "definition": "The energy of saddle 2 less that of the path's end. It's the largest such rise on the way back from the path's end. In HSE06-D3(BJ), another of the path's saddles or minima gives a larger value, which is the one given.", "eV": {"r²SCAN+rVV10": 0.74, "HSE06-D3(BJ)": 0.76, "rev-vdW-DF2": 0.67, "RPBE": 0.89}, "agreement": "The slab's 3 methods with dispersion span 0.09 eV, or 12% of r²SCAN+rVV10's value.", "zero_point_term_to_add_eV": {"r²SCAN+rVV10": 0.05}}, {"quantity": "largest rise", "definition": "Each method's own largest rise from one state to a later one, between the reactants and the products, among the states that it calculated. In r²SCAN+rVV10 it's from the path's start to saddle 2.", "eV": {"r²SCAN+rVV10": 3.01, "HSE06-D3(BJ)": 2.94, "rev-vdW-DF2": 2.78, "RPBE": 4.45}, "agreement": "The slab's 3 methods with dispersion span 0.23 eV, or 8% of r²SCAN+rVV10's value.", "zero_point_term_to_add_eV": {"r²SCAN+rVV10": -0.04}}, {"quantity": "adsorption energy", "definition": "The energy of the path's start less that of the reactants apart. It's negative where the gas binds, before it reacts. Only places near the reacting sites were searched.", "eV": {"r²SCAN+rVV10": -0.31, "HSE06-D3(BJ)": -0.44, "rev-vdW-DF2": -0.28, "RPBE": 0.3}, "agreement": "The slab's 3 methods with dispersion agree on the sign, and span 0.16 eV, or 52% of r²SCAN+rVV10's value. RPBE, without dispersion, has the opposite sign to r²SCAN+rVV10.", "zero_point_term_to_add_eV": {"r²SCAN+rVV10": 0.01}}, {"quantity": "reaction energy", "definition": "The energy of the products apart less that of the reactants apart. It's negative where the step releases energy. The surface after was relaxed from this path's end, and may not be in its lowest form.", "eV": {"r²SCAN+rVV10": 1.94, "HSE06-D3(BJ)": 1.71, "rev-vdW-DF2": 1.8, "RPBE": 3.06}, "agreement": "The slab's 3 methods with dispersion agree on the sign, and span 0.23 eV, or 12% of r²SCAN+rVV10's value. RPBE, without dispersion, has the same sign as r²SCAN+rVV10.", "zero_point_term_to_add_eV": {"r²SCAN+rVV10": -0.13}}, {"quantity": "reaction energy before anything leaves", "definition": "The energy of the path's end less that of the reactants apart.", "eV": {"r²SCAN+rVV10": 1.96, "HSE06-D3(BJ)": 1.75, "rev-vdW-DF2": 1.83, "RPBE": 3.56}, "agreement": "The slab's 3 methods with dispersion agree on the sign, and span 0.21 eV, or 11% of r²SCAN+rVV10's value. RPBE, without dispersion, has the same sign as r²SCAN+rVV10.", "zero_point_term_to_add_eV": {"r²SCAN+rVV10": -0.09}}, {"quantity": "desorption energy of what leaves", "definition": "The energy of the products apart less that of the path's end. It includes the surface's relaxation afterwards, and no barrier to it was searched for.", "eV": {"r²SCAN+rVV10": -0.02, "HSE06-D3(BJ)": -0.04, "rev-vdW-DF2": -0.03, "RPBE": -0.5}, "agreement": "The slab's 3 methods with dispersion agree on the sign, and span 0.02 eV.", "zero_point_term_to_add_eV": {"r²SCAN+rVV10": -0.05}}], "rate_constants": {"about": "log₁₀ of rates in s⁻¹ over one saddle at one site, by harmonic transition-state theory. Each takes its method's energies, and r²SCAN+rVV10's quantum vibrations of the atoms that the zero-point terms cover, with those under 50 cm⁻¹ raised to that. The spread is that of the methods with dispersion. It isn't the whole error, since tunnelling, other paths, anharmonic motion and the other atoms' entropy are left out. None is given where a barrier is too low for the theory, or from a molecule that the method binds by under 3kT. They haven't been checked against measurements, and aren't rates of growth or etching.", "tables": [{"of": "From the gas over saddle 2. It's for a free site and an ideal gas at 1 Torr, and holds while adsorbed molecules mostly desorb again. None is given where they would mostly fill the site.", "rates": [{"celsius": 100, "log10_per_second": {"r²SCAN+rVV10": -37.4, "HSE06-D3(BJ)": -34.6, "rev-vdW-DF2": -34.6, "RPBE": -61.0}, "spread_in_decades": 2.8}, {"celsius": 200, "log10_per_second": {"r²SCAN+rVV10": -29.6, "HSE06-D3(BJ)": -27.4, "rev-vdW-DF2": -27.4, "RPBE": -48.2}, "spread_in_decades": 2.2}, {"celsius": 300, "log10_per_second": {"r²SCAN+rVV10": -24.5, "HSE06-D3(BJ)": -22.7, "rev-vdW-DF2": -22.7, "RPBE": -39.9}, "spread_in_decades": 1.8}, {"celsius": 400, "log10_per_second": {"r²SCAN+rVV10": -20.9, "HSE06-D3(BJ)": -19.4, "rev-vdW-DF2": -19.4, "RPBE": -34.0}, "spread_in_decades": 1.5}]}, {"of": "From the path's start over saddle 2. The molecule can desorb instead, so this doesn't rank gases by how readily they react.", "rates": [{"celsius": 100, "log10_per_second": {"r²SCAN+rVV10": -28.4, "HSE06-D3(BJ)": -27.3, "rev-vdW-DF2": -25.3, "RPBE": null}, "spread_in_decades": 3.1}, {"celsius": 200, "log10_per_second": {"r²SCAN+rVV10": -20.0, "HSE06-D3(BJ)": -19.1, "rev-vdW-DF2": -17.5, "RPBE": null}, "spread_in_decades": 2.5}, {"celsius": 300, "log10_per_second": {"r²SCAN+rVV10": -14.5, "HSE06-D3(BJ)": -13.8, "rev-vdW-DF2": -12.4, "RPBE": null}, "spread_in_decades": 2.1}, {"celsius": 400, "log10_per_second": {"r²SCAN+rVV10": -10.6, "HSE06-D3(BJ)": -10.0, "rev-vdW-DF2": -8.8, "RPBE": null}, "spread_in_decades": 1.8}]}]}, "notes": ["Where two minima follow each other on the path, the saddle between them wasn't located. They can differ in conformation or in bonding.", "A separate search over sites and conformers found no product of this equation alone that lies more than 0.05 eV below this path's.", "HSE06-D3(BJ)'s exact exchange is on VASP's coarser grid (PRECFOCK = Fast). "], "states": {"about": "All of these are r²SCAN+rVV10's, unless a key names another method. An atom's number is its place in the cell, and a bonded neighbour is any atom within about 1.3 times the sum of the covalent radii, which at a saddle can be a mere contact. Energies count from the surface before the step, with any arriving gas far away. An imaginary wavenumber is from DFT's curvature along a direction that the optimiser's model gave, so its size is roughly a lower limit. Stiff vibrations are the harmonic ones above 1300 cm⁻¹, of the atoms around the reacting bonds alone. A slab's gap and edges are those of the whole thin slab at its k-points, surface states and underside included, so they aren't the material's own. Where a molecule has no bound empty level, its LUMO is a state of its box. The dipole is the whole cell's, and is positive where its positive end is on top. Bader's charges are from VASP's smooth valence density, in basins that critic2 found, and in tests lay up to 0.23 e from those of our DFT code (about 6% of Si's, and 10% of H's). Bader's charges are left out where their basins were doubtful, and on a slab with covalent bonds between like atoms, where their signs can mislead. Hirshfeld's are on another scale, and are usually several times smaller. ", "in_order": [{"state": "the surface before the step", "is": "a minimum", "lengths_Å": {"O145–H157": 0.97}, "stiff_vibrations_per_cm": [3602], "bonded_neighbours_Å": {"O145": "H157 0.97, Al152 1.84, Al120 1.92, Al116 2.11", "H157": "O145 0.97"}, "bader_charges_e": {"O145": -1.53, "H157": 0.67}, "hirshfeld_charges_e": {"O145": -0.18, "H157": 0.17}, "gap_eV": {"r²SCAN+rVV10": 5.96, "HSE06-D3(BJ)": 6.88}, "band_edges_from_the_vacuum_eV": {"r²SCAN+rVV10": {"highest_filled": -8.77, "lowest_empty": -2.81}, "HSE06-D3(BJ)": {"highest_filled": -9.46, "lowest_empty": -2.58}}, "dipole_e_Å": -0.01}, {"state": "the arriving gas", "is": "a molecule of Si₂Cl₆", "lengths_Å": {"Si169–Cl174": 2.03}, "bonded_neighbours_Å": {"Si169": "Cl176 2.03, Cl174 2.03, Cl175 2.03, Si171 2.33", "Cl174": "Si169 2.03"}, "hirshfeld_charges_e": {"Si169": 0.26, "Cl174": -0.09}, "homo_lumo_gap_eV": {"r²SCAN+rVV10": 6.09, "HSE06-D3(BJ)": 6.83}}, {"state": "the path's start", "is": "a minimum", "energy_eV": -0.31, "lengths_Å": {"H157–Cl174": 4.85, "Si169–O145": 6.2, "O145–H157": 0.98, "Si169–Cl174": 2.03}, "stiff_vibrations_per_cm": [3597], "bonded_neighbours_Å": {"O145": "H157 0.98, Al152 1.84, Al120 1.93, Al116 2.12", "H157": "O145 0.98", "Si169": "Cl175 2.03, Cl174 2.03, Cl176 2.03, Si171 2.36", "Cl174": "Si169 2.03"}, "bader_charges_e": {"O145": -1.54, "H157": 0.67, "Si169": 2.18, "Cl174": -0.73, "sum over the atoms from the gas": 0.0}, "hirshfeld_charges_e": {"O145": -0.18, "H157": 0.17, "Si169": 0.26, "Cl174": -0.09}, "gap_eV": {"r²SCAN+rVV10": 5.02, "HSE06-D3(BJ)": 5.8}, "dipole_e_Å": -0.05}, {"state": "saddle 1", "is": "a saddle", "energy_eV": 2.69, "lengths_Å": {"H157–Cl174": 2.36, "Si169–O145": 2.25, "O145–H157": 0.97, "Si169–Cl174": 2.12}, "angles_deg": {"O145–H157–Cl174": 105, "Si169–Cl174–H157": 72, "H157–O145–Si169": 102, "Cl174–Si169–O145": 79}, "stiff_vibrations_per_cm": [3629], "bonded_neighbours_Å": {"O145": "H157 0.97, Al152 1.79, Si169 2.25", "H157": "O145 0.97", "Si169": "Cl175 2.04, Cl174 2.12, Cl176 2.18, O145 2.25, Si171 2.36", "Cl174": "Si169 2.12"}, "hirshfeld_charges_e": {"O145": -0.27, "H157": 0.12, "Si169": 0.29, "Cl174": -0.1}, "gap_eV": {"r²SCAN+rVV10": 3.78, "HSE06-D3(BJ)": 4.56}, "dipole_e_Å": -0.25, "other_bonds_since_the_reactants": "Al152–Cl176 formed, and Al116–O145 and Al120–O145 parted"}, {"state": "intermediate 1", "is": "a minimum", "energy_eV": 2.49, "lengths_Å": {"H157–Cl174": 2.52, "Si169–O145": 1.81, "O145–H157": 0.98, "Si169–Cl174": 2.11}, "other_bonds_since_the_reactants": "Al152–Cl176 formed, and Al116–O145 and Al120–O145 parted"}, {"state": "intermediate 2", "is": "a minimum", "energy_eV": 2.49, "lengths_Å": {"H157–Cl174": 2.49, "Si169–O145": 1.81, "O145–H157": 0.98, "Si169–Cl174": 2.13}, "other_bonds_since_the_reactants": "Al152–Cl176 formed, and Al116–O145 and Al120–O145 parted"}, {"state": "saddle 2", "is": "a saddle", "energy_eV": 2.7, "lengths_Å": {"H157–Cl174": 1.84, "Si169–O145": 1.78, "O145–H157": 1.03, "Si169–Cl174": 2.56}, "angles_deg": {"O145–H157–Cl174": 132, "Si169–Cl174–H157": 56, "H157–O145–Si169": 97, "Cl174–Si169–O145": 73}, "stiff_vibrations_per_cm": [2622], "bonded_neighbours_Å": {"O145": "H157 1.03, Si169 1.78, Al152 1.80", "H157": "O145 1.03", "Si169": "O145 1.78, Cl175 2.02, Cl176 2.11, Cl174 2.56, Si171 2.35", "Cl174": "Si169 2.56"}, "bader_charges_e": {"O145": -1.57, "H157": 0.66, "Si169": 2.06, "Cl174": -0.68}, "hirshfeld_charges_e": {"O145": -0.22, "H157": 0.1, "Si169": 0.3, "Cl174": -0.18}, "gap_eV": {"r²SCAN+rVV10": 3.91, "HSE06-D3(BJ)": 4.83}, "dipole_e_Å": -0.1, "other_bonds_since_the_reactants": "Al116–O145 and Al120–O145 parted"}, {"state": "intermediate 3", "is": "a minimum", "energy_eV": 2.36, "lengths_Å": {"H157–Cl174": 1.72, "Si169–O145": 1.73, "O145–H157": 1.07, "Si169–Cl174": 3.47}, "other_bonds_since_the_reactants": "Al148–Cl174 formed, and Al116–O145 and Al120–O145 parted"}, {"state": "saddle 3", "is": "a saddle", "energy_eV": 2.41, "lengths_Å": {"H157–Cl174": 1.51, "Si169–O145": 1.7, "O145–H157": 1.25, "Si169–Cl174": 3.42}, "angles_deg": {"O145–H157–Cl174": 168, "Si169–Cl174–H157": 35, "H157–O145–Si169": 104, "Cl174–Si169–O145": 52}, "bonded_neighbours_Å": {"O145": "H157 1.25, Si169 1.70, Al152 1.79", "H157": "O145 1.25, Cl174 1.51", "Si169": "O145 1.70, Cl175 2.01, Cl176 2.03, Si171 2.36", "Cl174": "H157 1.51, Al148 2.69"}, "bader_charges_e": {"O145": -1.55, "H157": 0.53, "Si169": 2.18, "Cl174": -0.63}, "hirshfeld_charges_e": {"O145": -0.27, "H157": 0.07, "Si169": 0.31, "Cl174": -0.09}, "gap_eV": {"r²SCAN+rVV10": 4.09, "HSE06-D3(BJ)": 5.09}, "dipole_e_Å": 0.11, "other_bonds_since_the_reactants": "Al148–Cl174 formed, and Al116–O145 and Al120–O145 parted"}, {"state": "the path's end", "is": "a minimum", "energy_eV": 1.96, "lengths_Å": {"H157–Cl174": 1.28, "Si169–O145": 1.63, "O145–H157": 4.04, "Si169–Cl174": 3.76}, "stiff_vibrations_per_cm": [2885], "bonded_neighbours_Å": {"O145": "Si169 1.63, Al152 1.74", "H157": "Cl174 1.28", "Si169": "O145 1.63, Cl175 2.02, Cl176 2.07, Si171 2.37", "Cl174": "H157 1.28"}, "hirshfeld_charges_e": {"O145": -0.35, "H157": 0.07, "Si169": 0.3, "Cl174": -0.07}, "gap_eV": {"r²SCAN+rVV10": 4.29, "HSE06-D3(BJ)": 5.13}, "dipole_e_Å": -0.05, "other_bonds_since_the_reactants": "Al116–O145 and Al120–O145 parted"}, {"state": "the surface after the step", "is": "a minimum", "lengths_Å": {"Si169–O145": 1.63}, "bonded_neighbours_Å": {"O145": "Si169 1.63, Al152 1.75", "Si169": "O145 1.63, Cl175 2.04, Cl176 2.06, Si171 2.36"}, "bader_charges_e": {"O145": -1.63, "Si169": 2.23}, "hirshfeld_charges_e": {"O145": -0.34, "Si169": 0.31}, "gap_eV": {"r²SCAN+rVV10": 4.36, "HSE06-D3(BJ)": 5.21}, "band_edges_from_the_vacuum_eV": {"r²SCAN+rVV10": {"highest_filled": -7.89, "lowest_empty": -3.53}, "HSE06-D3(BJ)": {"highest_filled": -8.47, "lowest_empty": -3.26}}, "dipole_e_Å": -0.04, "other_bonds_since_the_reactants": "Al116–O145 and Al120–O145 parted"}, {"state": "the leaving gas", "is": "a molecule of HCl", "lengths_Å": {"H157–Cl174": 1.28}, "stiff_vibrations_per_cm": [2976], "bonded_neighbours_Å": {"H157": "Cl174 1.28", "Cl174": "H157 1.28"}, "bader_charges_e": {"H157": 0.29, "Cl174": -0.29}, "hirshfeld_charges_e": {"H157": 0.11, "Cl174": -0.11}, "homo_lumo_gap_eV": {"r²SCAN+rVV10": 7.8, "HSE06-D3(BJ)": 8.31}}]}, "structures": {"about": "Positions in Å of the reacting groups and the atoms that hold them, with the vacuum along +z. The slab is periodic in its plane, so two bonded atoms may be printed a cell apart. The minima and saddles are r²SCAN+rVV10's.", "the path's start": "Al116 -2.73 6.74 13.99; Al120 -0.84 4.58 14.33; O145 -1.21 6.17 15.35; Al148 -3.44 4.18 15.89; Al152 0.15 7.29 15.88; H157 -1.76 6.06 16.15; Si169 -0.90 6.39 21.54; Cl170 1.17 8.40 23.65; Si171 0.78 8.03 21.69; Cl172 2.49 7.40 20.79; Cl173 0.15 9.75 20.81; Cl174 -0.20 4.75 20.56; Cl175 -1.48 5.84 23.41; Cl176 -2.52 7.12 20.54", "saddle 1": "Al116 -2.82 6.78 13.91; Al120 -0.81 4.48 14.26; O145 -0.73 6.24 16.90; Al148 -3.45 4.22 15.89; Al152 0.38 7.50 16.27; H157 -0.33 5.36 16.98; Si169 -1.31 6.68 19.04; Cl170 -0.73 6.48 22.46; Si171 0.19 7.19 20.79; Cl172 1.97 6.23 20.60; Cl173 0.50 9.19 21.02; Cl174 -0.94 4.59 19.13; Cl175 -3.22 6.68 19.77; Cl176 -1.47 8.61 18.05", "saddle 2": "Al116 -2.81 6.77 13.94; Al120 -0.82 4.46 14.24; O145 -0.78 6.43 16.94; Al148 -3.46 4.16 15.94; Al152 0.45 7.55 16.24; H157 -0.58 5.43 17.06; Si169 -1.47 6.71 18.55; Cl170 -1.29 5.30 21.76; Si171 -0.18 6.44 20.50; Cl172 1.61 5.56 20.17; Cl173 0.13 8.26 21.36; Cl174 -1.16 4.19 18.29; Cl175 -3.45 6.42 18.85; Cl176 -1.50 8.80 18.23", "saddle 3": "Al116 -2.80 6.77 13.93; Al120 -0.83 4.45 14.21; O145 -0.76 6.70 17.32; Al148 -3.39 4.20 16.01; Al152 0.45 7.54 16.30; H157 -0.92 5.47 17.42; Si169 -1.27 7.31 18.82; Cl170 -0.92 5.95 22.09; Si171 0.18 6.85 20.63; Cl172 1.68 5.61 20.08; Cl173 0.92 8.60 21.36; Cl174 -1.34 4.06 17.75; Cl175 -3.06 6.51 19.29; Cl176 -1.51 9.31 18.57", "the path's end": "Al116 -2.82 6.77 13.94; Al120 -0.81 4.47 14.26; O145 -0.86 6.56 17.00; Al148 -3.46 4.17 15.90; Al152 0.41 7.47 16.23; H157 0.00 3.44 19.43; Si169 -1.44 7.08 18.43; Cl170 -1.38 5.78 21.79; Si171 -0.19 6.71 20.42; Cl172 1.48 5.57 20.13; Cl173 0.38 8.49 21.21; Cl174 -1.23 3.38 19.07; Cl175 -3.31 6.40 18.78; Cl176 -1.62 9.14 18.32"}, "run_times": ["search for the step's paths with the learned potential PET-MAD and D3(BJ) (176 atoms): 8,733 s on 16 vCPUs (AMD EPYC).", "first guesses at the step's saddles with the learned potential PET-MAD and D3(BJ) (176 atoms): 827 s on 16 vCPUs (AMD EPYC).", "searches for saddles and their ends with a learned potential, and not DFT, 3 runs (176 atoms): 9 to 375 s each on one shared H100.", "turning groups about their bonds, with no energies: 3 s on 4 vCPUs (AMD EPYC).", "relaxations with a learned potential, and not DFT, 2 runs (174 to 176 atoms): 36 to 41 s each on one shared H100.", "checks of the proposed structures with the learned potential PET-MAD and D3(BJ), 2 runs (176 atoms): 58 to 330 s each on 8 vCPUs (AMD EPYC).", "r²SCAN+rVV10 relaxation in VASP, with the learned potential PET-MAD choosing the steps, 10 runs (168 to 176 atoms): 611 to 2,283 s each on 32 vCPUs (AMD EPYC).", "r²SCAN+rVV10 single point in VASP, after a rough start in RPBE, 18 runs (168 to 176 atoms): 376 to 1,001 s each on 32 vCPUs (AMD EPYC, Intel Xeon).", "r²SCAN+rVV10 relaxation of a molecule in VASP, with the learned potential PET-MAD choosing the steps, 2 runs (2 to 8 atoms): 48 to 668 s each on 8 vCPUs (AMD EPYC, Intel Xeon).", "r²SCAN+rVV10 single point of a molecule in VASP, after a rough start in RPBE, 2 runs (2 to 8 atoms): 73 to 175 s each on 8 vCPUs (AMD EPYC, Intel Xeon).", "r²SCAN+rVV10 search for saddles and their ends in VASP, with the learned potential PET-MAD choosing the steps (176 atoms): 20,449 s on 32 vCPUs (Intel Xeon).", "search for the lowest product with the learned potential PET-MAD and D3(BJ) (176 atoms): 644 s on 16 vCPUs (Intel Xeon).", "rev-vdW-DF2 single point of a molecule in VASP, after a rough start in RPBE, 2 runs (2 to 8 atoms): 24 to 82 s each on 8 vCPUs (AMD EPYC, Intel Xeon).", "RPBE single point of a molecule in VASP, after a rough start in RPBE, 2 runs (2 to 8 atoms): 16 to 45 s each on 8 vCPUs (AMD EPYC, Intel Xeon).", "HSE06-D3(BJ) single point of a molecule in VASP, after a rough start in RPBE, 2 runs (2 to 8 atoms): 16 to 70 s each on 8 vCPUs (AMD EPYC, Intel Xeon).", "rev-vdW-DF2 single point in VASP, after a rough start in RPBE, 7 runs (168 to 176 atoms): 298 to 588 s each on 16 vCPUs (AMD EPYC, Intel Xeon).", "RPBE single point in VASP, after a rough start in RPBE, 7 runs (168 to 176 atoms): 224 to 539 s each on 16 vCPUs (AMD EPYC, Intel Xeon).", "HSE06-D3(BJ) single point in VASP, after a rough start in RPBE, 7 runs (168 to 176 atoms): 725 to 1,484 s each on 32 vCPUs (AMD EPYC, Intel Xeon).", "r²SCAN+rVV10 force constants by finite differences in VASP, 7 runs (168 to 176 atoms): 7,016 to 13,409 s each on 32 vCPUs (AMD EPYC, Intel Xeon).", "r²SCAN+rVV10 force constants by finite differences in VASP, 2 runs (2 to 8 atoms): 233 to 2,089 s each on 8 vCPUs (AMD EPYC, Intel Xeon)."]}